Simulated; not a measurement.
{"material": "amorphous In₆₃Zn₃₇ oxide", "family": "amorphous oxide semiconductors", "design": {"base": "In", "second": "Zn", "second_percent": 37, "third": null, "third_percent": 0, "fourth": null, "fourth_percent": 0}, "nominal_atomic_percent": {"In": 27.21, "O": 56.8, "Zn": 15.98}, "method": "One cell of this glass, which learned potentials quenched from the melt and DFT then relaxed. One cell's values scatter about the glass's. Springs kept the hot anions from pairing. So fast a quench leaves more disorder than a real glass has, and the composition may really crystallise or unmix. VASP then calculated the cells in r²SCAN+rVV10 at one k-point, without spin. A cell counts as relaxed if no force is over 0.15 eV/Å. A learned potential proposes how the ions follow a strain or a field, and directions in which it slides are pinned. That can leave one cell's modulus a fifth too high. The moduli are Voigt's averages, an upper bound. Neighbours are counted within 1.32 times the cation's usual distance to its three nearest anions, and their means are over the cations. The mean bond length averages each kind of bond's median. The formation energy is from the elements' crystals and molecules, whose runs had their own cutoff and k-meshes, with no correction. The electrons' responses are plain r²SCAN's. ε∞ is from our DFT code, by perturbation theory on a 3×3×3 mesh, with the cells as VASP had relaxed them. The ions' part of κ is VASP's, with Born charges from a finite field at one k-point. The spectrum is VASP's, of independent electrons on a 3×3×3 mesh, with the empty bands raised by HSE06's shift. Tauc's line is fitted where α is 30,000 to 200,000 per cm, and no gap is given where it ends well below the cells' lowest transitions. The index is at 633 nm, from our DFT code's ε∞, with that spectrum's dispersion.", "check_against_measurements": {"summary": "Against measurements on dense films and bulk glasses of oxides and oxynitrides, this method's mean error, and its root-mean-square error in a change, were: density 1% low and 5% (45 cases); Young's modulus 18% low and 21% (29 cases); index 1% high and 3% (34 cases); dielectric constant κ 3% low and 37% (76 cases); Tauc gap 13% low and 23% (31 cases, and 1 with no value). Over amorphous materials of all sorts, they were 1% high and 2% for 50 bond lengths, and 1% high and 13% for 53 coordination numbers. No formation energy or thermal conductivity was compared. Those cases had ε∞ from VASP's finite field at one k-point, so the index and κ with our DFT code's ε∞ haven't been compared with measurements.", "properties": {"density": {"bar": "met", "least_change_taken_as_resolved": "12%"}, "Young's modulus": {"bar": "missed, with an error in a change of 21% (23% among films), against a bar of 11% and 64% for predicting no change", "least_change_taken_as_resolved": "26%"}, "refractive index": {"bar": "missed, with an error in a change of 4.1% among films, against a bar of 3.5% and 19% for predicting no change", "least_change_taken_as_resolved": "7%"}, "dielectric constant κ": {"bar": "missed, with an error in a change of 37% (45% among films), against a bar of 15% and 90% for predicting no change", "least_change_taken_as_resolved": "57%"}, "mean bond length": {"bar": "missed, with an error in a change of 2.7% among films, against a bar of 2% and 22% for predicting no change", "least_change_taken_as_resolved": "4%"}, "mean coordination number": {"bar": "missed, with an error in a change of 13% (15% among films), against a bar of 10% and 69% for predicting no change", "least_change_taken_as_resolved": "17%"}}}, "atoms_in_the_cell": {"In": 28, "O": 58, "Zn": 16}, "density_g_per_cm3": 6.465, "youngs_modulus_gpa": 94.741, "mean_coordination": 5.091, "mean_bond_length_angstrom": 2.107, "formation_energy_ev_per_atom": -1.682, "static_dielectric_constant": 15.1, "refractive_index": 2.232, "bulk_modulus_gpa": 112.471, "shear_modulus_gpa": 34.841, "electronic_dielectric_constant": 4.584, "hse06_gap_between_levels_at_gamma_ev": 1.836, "failures": [], "structure_from_the_learned_potential": {"cubic_cell_side_angstrom": 11.038, "positions_angstrom": {"In": [[5.392, 5.904, 5.639], [7.32, 6.774, 0.095], [10.419, 10.23, 8.264], [9.056, 7.886, 5.637], [7.174, 10.407, 10.803], [1.696, 4.043, 9.244], [7.27, 6.085, 3.083], [9.197, 9.509, 2.62], [10.383, 4.996, 4.907], [5.604, 0.108, 7.742], [7.437, 3.326, 6.034], [3.878, 3.426, 6.975], [9.881, 0.936, 0.359], [6.818, 8.184, 8.299], [0.642, 1.537, 3.249], [9.988, 7.959, 10.934], [6.84, 3.133, 0.632], [8.404, 1.876, 8.836], [2.593, 4.235, 4.033], [1.961, 0.481, 10.606], [4.163, 5.35, 0.57], [0.094, 2.275, 6.509], [4.26, 9.176, 0.228], [3.415, 8.536, 6.655], [9.154, 5.347, 8.339], [1.378, 9.201, 1.929], [3.318, 0.364, 4.66], [8.298, 0.076, 5.739]], "O": [[5.899, 4.347, 7.052], [9.666, 1.054, 7.192], [6.008, 9.583, 1.372], [6.711, 1.429, 10.266], [2.438, 2.617, 2.813], [5.755, 7.298, 3.984], [1.386, 0.643, 5.764], [5.112, 7.403, 7.106], [1.144, 0.146, 8.73], [10.994, 8.713, 3.608], [1.789, 10.801, 3.324], [9.383, 3.973, 6.561], [10.939, 6.77, 6.003], [3.832, 10.534, 6.612], [6.082, 2.069, 2.23], [5.563, 9.699, 9.407], [8.809, 6.199, 4.396], [9.926, 0.468, 3.808], [8.352, 7.582, 1.798], [3.453, 5.111, 5.648], [0.373, 3.188, 4.645], [0.925, 5.617, 3.575], [8.015, 8.509, 10.15], [3.374, 8.631, 2.083], [8.232, 6.93, 7.323], [10.191, 2.544, 9.945], [3.744, 7.156, 10.63], [9.217, 5.915, 10.546], [2.561, 2.411, 10.267], [5.138, 3.749, 10.639], [2.419, 7.617, 8.196], [0.793, 7.369, 0.741], [7.96, 9.355, 4.327], [7.537, 1.769, 4.615], [0.701, 1.401, 1.111], [9.023, 11.01, 9.685], [6.409, 5.33, 1.325], [7.12, 9.868, 7.034], [0.181, 5.272, 8.571], [10.018, 9.637, 6.264], [2.174, 9.547, 10.928], [6.467, 4.47, 4.396], [6.139, 6.448, 9.455], [2.009, 4.758, 0.286], [2.773, 8.041, 4.818], [3.448, 5.589, 2.529], [7.057, 1.595, 7.229], [4.057, 2.367, 5.086], [10.517, 9.783, 0.956], [4.229, 1.621, 8.186], [4.053, 0.417, 0.321], [8.815, 2.943, 1.376], [1.807, 2.881, 7.439], [5.088, 10.836, 3.781], [3.602, 4.746, 8.631], [8.286, 0.125, 1.511], [10.898, 8.318, 9.058], [7.863, 3.921, 9.274]], "Zn": [[8.176, 1.583, 2.822], [5.62, 2.575, 3.99], [5.085, 0.4, 1.945], [4.568, 1.896, 10.121], [2.462, 0.821, 7.539], [2.106, 2.966, 1.012], [5.978, 4.535, 8.989], [1.041, 7.366, 4.524], [0.623, 6.979, 7.773], [4.121, 6.589, 8.757], [1.434, 5.912, 1.738], [1.795, 7.862, 10.087], [9.548, 4.054, 10.923], [6.115, 9.235, 3.472], [3.862, 7.348, 3.337], [0.274, 10.28, 4.843]]}}, "structure_relaxed_by_dft": {"cubic_cell_side_angstrom": 11.005, "positions_angstrom": {"In": [[5.388, 5.905, 5.622], [7.263, 6.81, 0.102], [10.372, 10.178, 8.254], [9.051, 7.839, 5.592], [7.159, 10.391, 10.762], [1.615, 3.987, 9.251], [7.256, 6.064, 3.062], [9.182, 9.497, 2.624], [10.353, 4.939, 4.92], [5.614, 0.149, 7.703], [7.407, 3.332, 6.01], [3.841, 3.452, 6.984], [9.836, 0.992, 0.371], [6.793, 8.181, 8.251], [0.616, 1.489, 3.261], [9.955, 7.943, 10.927], [6.836, 3.174, 0.587], [8.403, 1.9, 8.797], [2.631, 4.194, 4.022], [1.93, 0.464, 10.577], [4.101, 5.318, 0.537], [0.089, 2.234, 6.503], [4.248, 9.15, 0.21], [3.412, 8.544, 6.609], [9.105, 5.356, 8.338], [1.38, 9.152, 1.927], [3.317, 0.394, 4.625], [8.331, 0.057, 5.665]], "O": [[5.871, 4.361, 7.039], [9.621, 1.021, 7.169], [6.011, 9.511, 1.348], [6.7, 1.433, 10.234], [2.452, 2.548, 2.844], [5.748, 7.28, 3.967], [1.397, 0.629, 5.747], [5.097, 7.41, 7.069], [1.127, 0.148, 8.69], [10.956, 8.635, 3.597], [1.784, 10.738, 3.318], [9.342, 3.952, 6.592], [10.913, 6.711, 5.986], [3.862, 10.528, 6.564], [6.062, 2.11, 2.193], [5.536, 9.683, 9.355], [8.791, 6.138, 4.375], [9.887, 0.389, 3.854], [8.343, 7.574, 1.796], [3.442, 5.125, 5.636], [0.295, 3.112, 4.618], [0.935, 5.537, 3.588], [8.001, 8.514, 10.093], [3.38, 8.599, 2.064], [8.188, 6.907, 7.276], [10.225, 2.591, 9.893], [3.724, 7.134, 10.585], [9.167, 5.937, 10.526], [2.54, 2.383, 10.247], [5.102, 3.74, 10.597], [2.412, 7.635, 8.146], [0.787, 7.338, 0.757], [7.929, 9.297, 4.319], [7.513, 1.76, 4.602], [0.687, 1.401, 1.134], [9.012, 0.01, 9.675], [6.399, 5.316, 1.307], [7.144, 9.881, 7.019], [0.159, 5.272, 8.579], [10.03, 9.562, 6.257], [2.163, 9.507, 10.889], [6.444, 4.458, 4.374], [6.127, 6.446, 9.413], [1.958, 4.711, 0.31], [2.769, 8.044, 4.776], [3.462, 5.528, 2.52], [7.023, 1.658, 7.234], [4.044, 2.391, 5.086], [10.498, 9.774, 0.958], [4.214, 1.639, 8.156], [4.044, 0.401, 0.317], [8.808, 2.923, 1.345], [1.783, 2.887, 7.416], [5.087, 10.829, 3.748], [3.526, 4.749, 8.641], [8.254, 0.127, 1.519], [10.868, 8.28, 9.049], [7.836, 3.916, 9.32]], "Zn": [[8.075, 1.593, 2.792], [5.596, 2.594, 3.964], [5.089, 0.418, 1.918], [4.553, 1.885, 10.091], [2.475, 0.809, 7.518], [2.107, 2.919, 1.043], [5.957, 4.533, 8.965], [1.063, 7.298, 4.509], [0.636, 6.952, 7.743], [4.097, 6.579, 8.702], [1.381, 5.863, 1.751], [1.779, 7.821, 10.044], [9.56, 4.091, 10.893], [6.098, 9.209, 3.435], [3.859, 7.299, 3.304], [0.338, 10.174, 4.857]]}}, "run_times": ["melt and quench on the learned potential PET-MAD-S 1.6 (97 atoms): 5,410 s on 16 vCPUs (Intel Xeon).", "r²SCAN response to a field in our DFT code, 4 runs (97 to 102 atoms): 27 to 31 s each on one H100."]}